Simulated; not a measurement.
{"material": "amorphous SiO₂/largely crystalline HfO₂ with an oxide layer of 75% B and 25% Sm", "family": "dipole layers between amorphous silica and largely crystalline hafnia", "design": {"dopant": "Sm", "codopant": "B", "share": 75}, "added_cations_1e14_per_cm2": {"B": 5.44, "Sm": 1.81}, "method": "Learned potentials made this structure. NEP89 quenched the two films, and PET-MAD relaxed them, and then, with every mass set to 25 u, melted the middle of the stack at 5000 K, held it at 3200 K for 4.5 ps, cooled it to 1400 K in 9 ps and then to 100 K, and relaxed it. r²SCAN in our DFT code at 500 eV (PAW, Γ point, dipole correction) then relaxed it for up to 12 steps, towards 0.12 eV/Å. Atoms tagged 0 stayed where the potentials put them, and those tagged 2 moved as one body. The undoped stacks' and crystalline oxides' values were calculated beforehand in our DFT code, with the same PAW files. A threshold shift is the vacuum step of a blank, which is the same stack with a layer of HfO₂, less this stack's. The learned potential is poor for open 4f shells, so it melted Y in place of Sm, and only the DFT relaxation tells the two apart. There Sm is trivalent, with its 4f electrons held in the core, so their levels are left out of the gap.", "check_against_measurements": "This method missed its check: for six elements, differences between mean shifts were 0.32 V off, where 0.25 was allowed and predicting no change gives 0.44. That supports a large change's direction, and not its size. The other quantities are unchecked. No measured shift was compared for B. No measured shift was compared for Sm.", "limits": "There is no silicon channel, gate metal or fixed charge, and the layer was put at the interface by hand. The potentials have no explicit long-range electrostatics. PET-MAD's energies favour large dipoles more than r²SCAN's do, so it probably exaggerates differences between layers. The slab's free faces can set its gap. The melt's height is fixed by an assumed volume for each oxide, which the added thickness mostly repeats.", "note": "This is one small glass. Its step scatters from glass to glass by 0.6 to 1.2 V, depending on the layer, so only the mean of many is a prediction. A state's shares are as our DFT code divides it among the atoms, and another division would give other shares.", "caution": "Some of these results are doubtful; see the notes after them.", "zero_of_the_shifts": "The blank only adds HfO₂ to HfO₂, which should shift nothing, yet its vacuum step lies 0.26 ± 0.05 V from that of the stack with no layer, for an unknown cause. So the zero of these shifts is unsure by about that much, and those from the blank were mostly more negative than the measured ones. This layer's mean shift is negative from the blank and positive from the stack with no layer, so the calculation doesn't show which way it moves a threshold.", "threshold_shift_of_all_cells_V": {"mean": -0.208, "standard_error": 0.078, "cells": 127, "mean_from_the_stack_with_no_layer": 0.052}, "r2SCAN": {"vacuum_step_hafnia_less_silica_eV": -1.621, "slab_gap_eV": 3.887, "highest_filled_state_shares": {"O": 0.95, "Si": 0.03, "Hf": 0.0, "B": 0.0, "Sm": 0.01}, "lowest_empty_state_shares": {"O": 0.4, "Si": 0.0, "Hf": 0.59, "B": 0.01, "Sm": 0.0}, "threshold_shift_V": 0.199, "largest_force_left_eV_per_angstrom": 0.337, "dopants": {"B": {"effective_coordination_number": 2.94, "oxygen_bond_angstrom": 1.375, "share_of_its_oxygens_on_Si": 0.31, "share_of_its_oxygens_on_Hf": 0.69}, "Sm": {"effective_coordination_number": 3.5, "oxygen_bond_angstrom": 2.176, "share_of_its_oxygens_on_Si": 1.0, "share_of_its_oxygens_on_Hf": 0.14}}, "Si_O_Si_bridges": 40, "oxygens_on_one_Si": 16, "O_O_bonds": 0}, "structure_from_the_learned_potentials": {"cell_angstrom": [10.5, 10.5, 29.0], "elements": "O O Si O O O O O O Si Si O Si Si Si O O O Si O O O Si O O O Si Si O O Si O O O Si O Si O O Si O O O O O Si O Si O Si Si O O Si Si Si O O O O O Si O O O O Si Si O O O O Hf Hf O Hf O O Hf O Hf O O Hf Hf O Hf O Hf O O O O O O Hf O O O O O Hf O Hf O O Hf Hf O O Hf O O O O O O O O O Hf O O O O Hf O O Hf Hf Hf O O Hf O Hf Hf O O O O O Hf O O O B O B O B O O Sm B B Sm O O B O O O O", "tags": "10000100011111010100010000011110100100011101110110011100100100010010101011121212111122212122221111112211112121212221212212112212111122222222112211111111111111111111", "positions_angstrom": [[5.431, 4.379, 10.283], [2.27, 1.735, 8.484], [4.449, 5.534, 6.286], [8.019, 7.15, 5.294], [8.524, 3.012, 6.518], [10.126, 5.537, 10.415], [5.318, 6.712, 5.545], [0.569, 9.319, 8.734], [6.514, 10.289, 7.784], [2.777, 0.744, 9.671], [2.564, 0.086, 14.157], [5.833, 8.718, 9.844], [1.57, 3.593, 11.86], [4.049, 1.544, 12.05], [6.81, 8.898, 8.601], [0.025, 3.075, 11.268], [5.598, 1.404, 5.921], [8.342, 9.06, 9.246], [6.651, 0.181, 6.186], [6.735, 7.722, 7.492], [9.37, 0.597, 7.937], [5.428, 1.994, 12.711], [8.494, 4.187, 7.631], [1.124, 5.967, 8.409], [9.398, 8.479, 6.985], [2.342, 7.92, 7.263], [1.857, 1.486, 6.896], [9.527, 4.034, 10.302], [4.132, 1.152, 10.465], [3.999, 7.898, 11.468], [6.268, 5.4, 16.585], [7.057, 4.287, 8.331], [2.45, 7.054, 13.34], [2.818, 5.676, 6.192], [5.484, 4.293, 8.676], [1.467, 9.063, 12.223], [4.62, 2.615, 6.419], [8.17, 0.663, 5.749], [8.886, 5.684, 7.215], [5.584, 7.964, 11.248], [3.542, 0.21, 12.867], [6.442, 6.585, 11.167], [1.88, 10.378, 6.664], [6.16, 8.886, 12.466], [2.026, 4.612, 10.672], [1.168, 5.825, 10.008], [4.791, 5.529, 7.882], [2.438, 7.846, 11.907], [5.556, 9.522, 14.725], [1.972, 9.331, 7.898], [1.638, 6.504, 6.943], [8.019, 4.203, 10.898], [2.811, 2.614, 12.112], [6.573, 4.947, 11.333], [9.27, 1.555, 6.614], [6.573, 7.714, 5.872], [1.137, 0.759, 13.936], [0.367, 1.914, 6.337], [4.869, 4.063, 5.686], [4.822, 9.922, 17.001], [4.868, 2.918, 8.02], [9.285, 6.987, 6.332], [3.149, 9.836, 8.89], [6.364, 4.615, 12.862], [9.59, 3.572, 8.659], [6.321, 9.27, 5.399], [4.987, 0.37, 15.648], [9.541, 9.507, 8.241], [1.502, 0.724, 10.629], [3.066, 2.214, 6.099], [1.724, 7.165, 10.635], [0.346, 6.641, 5.941], [4.778, 4.308, 19.454], [8.125, 10.168, 19.544], [9.995, 0.328, 20.055], [3.003, 0.701, 22.169], [8.084, 1.814, 18.694], [8.252, 9.793, 21.69], [4.646, 0.241, 19.008], [6.501, 7.388, 23.704], [9.562, 8.3, 17.135], [2.116, 3.427, 15.528], [0.8, 8.907, 17.942], [1.356, 10.297, 19.404], [10.002, 5.949, 22.18], [2.998, 4.575, 23.654], [8.256, 3.284, 23.277], [4.269, 1.791, 17.891], [4.754, 8.536, 23.274], [6.019, 8.839, 18.908], [1.254, 7.065, 21.888], [4.751, 1.819, 21.884], [4.753, 7.067, 21.886], [3.0, 9.825, 23.637], [6.949, 6.541, 17.59], [8.24, 6.222, 19.233], [9.428, 6.302, 17.392], [8.647, 8.254, 19.022], [6.374, 0.526, 20.065], [7.393, 4.449, 15.897], [10.001, 7.387, 23.703], [3.003, 5.948, 22.18], [4.309, 7.186, 17.788], [1.315, 4.902, 19.466], [7.71, 8.652, 16.085], [1.456, 1.013, 17.885], [6.502, 5.951, 22.177], [9.433, 4.228, 16.786], [10.006, 2.134, 23.697], [3.171, 8.978, 19.178], [8.253, 8.539, 23.275], [6.368, 3.145, 19.718], [8.258, 4.543, 21.697], [1.257, 1.819, 21.878], [1.248, 9.79, 21.69], [2.91, 3.612, 19.084], [6.505, 9.831, 23.646], [1.93, 7.005, 15.627], [4.758, 9.792, 21.691], [10.007, 4.577, 23.655], [2.412, 7.752, 17.372], [3.002, 2.131, 23.704], [6.231, 6.082, 20.023], [1.596, 6.323, 18.22], [4.748, 4.541, 21.698], [4.752, 3.284, 23.279], [10.033, 5.8, 20.075], [6.503, 4.578, 23.648], [4.658, 7.627, 19.737], [5.859, 8.107, 16.718], [2.455, 2.565, 17.32], [3.341, 5.944, 20.085], [8.251, 7.068, 21.886], [10.004, 0.7, 22.17], [6.502, 2.137, 23.7], [1.253, 8.534, 23.275], [6.502, 0.702, 22.172], [3.005, 7.385, 23.706], [10.002, 9.829, 23.645], [8.254, 1.818, 21.884], [5.237, 4.586, 17.546], [3.011, 0.771, 20.096], [1.255, 3.283, 23.276], [1.253, 4.539, 21.695], [3.456, 0.86, 15.336], [2.567, 9.047, 14.783], [7.525, 3.067, 19.046], [9.78, 8.946, 15.184], [8.724, 1.362, 17.493], [5.58, 6.481, 15.57], [6.467, 9.366, 13.666], [1.31, 4.205, 13.323], [6.069, 1.505, 15.587], [6.671, 2.981, 14.123], [8.464, 9.122, 14.999], [2.285, 7.698, 14.52], [0.255, 0.178, 12.112], [8.193, 4.194, 18.619], [8.84, 10.48, 17.588], [1.192, 3.988, 14.684], [7.831, 9.646, 13.893], [10.474, 4.377, 15.189], [9.058, 2.218, 16.542], [0.563, 3.754, 18.003]]}, "structure_after_r2SCAN": {"cell_angstrom": [10.5, 10.5, 29.0], "elements": "O O Si O O O O O O Si Si O Si Si Si O O O Si O O O Si O O O Si Si O O Si O O O Si O Si O O Si O O O O O Si O Si O Si Si O O Si Si Si O O O O O Si O O O O Si Si O O O O Hf Hf O Hf O O Hf O Hf O O Hf Hf O Hf O Hf O O O O O O Hf O O O O O Hf O Hf O O Hf Hf O O Hf O O O O O O O O O Hf O O O O Hf O O Hf Hf Hf O O Hf O Hf Hf O O O O O Hf O O O B O B O B O O Sm B B Sm O O B O O O O", "tags": "10000100011111010100010000011110100100011101110110011100100100010010101011121212111122212122221111112211112121212221212212112212111122222222112211111111111111111111", "positions_angstrom": [[5.419, 4.412, 10.275], [2.27, 1.735, 8.484], [4.449, 5.534, 6.286], [8.019, 7.15, 5.294], [8.524, 3.012, 6.518], [10.174, 5.483, 10.445], [5.318, 6.712, 5.545], [0.569, 9.319, 8.734], [6.514, 10.289, 7.784], [2.786, 0.747, 9.658], [2.303, 0.1, 14.004], [5.85, 8.652, 9.849], [1.516, 3.471, 11.755], [3.97, 1.45, 12.062], [6.81, 8.898, 8.601], [-0.049, 2.96, 11.21], [5.598, 1.404, 5.921], [8.345, 9.074, 9.254], [6.651, 0.181, 6.186], [6.735, 7.722, 7.492], [9.37, 0.597, 7.937], [5.378, 1.682, 12.78], [8.494, 4.187, 7.631], [1.124, 5.967, 8.409], [9.398, 8.479, 6.985], [2.342, 7.92, 7.263], [1.857, 1.486, 6.896], [9.506, 4.01, 10.299], [4.124, 1.174, 10.463], [4.022, 7.917, 11.563], [5.878, 5.589, 16.223], [7.057, 4.287, 8.331], [2.34, 7.071, 13.359], [2.818, 5.676, 6.192], [5.484, 4.293, 8.676], [1.358, 8.949, 12.083], [4.62, 2.615, 6.419], [8.17, 0.663, 5.749], [8.886, 5.684, 7.215], [5.596, 7.962, 11.294], [3.333, 0.103, 12.756], [6.441, 6.574, 11.305], [1.88, 10.378, 6.664], [6.198, 8.985, 12.431], [2.005, 4.371, 10.486], [1.215, 5.699, 9.981], [4.791, 5.529, 7.882], [2.441, 7.792, 11.89], [5.24, 9.792, 14.532], [1.972, 9.331, 7.898], [1.638, 6.504, 6.943], [8.006, 4.215, 10.896], [2.779, 2.574, 12.192], [6.547, 4.919, 11.366], [9.27, 1.555, 6.614], [6.573, 7.714, 5.872], [0.872, 0.717, 13.712], [0.367, 1.914, 6.337], [4.869, 4.063, 5.686], [4.429, 10.094, 16.79], [4.868, 2.918, 8.02], [9.285, 6.987, 6.332], [3.149, 9.836, 8.89], [6.29, 4.436, 12.839], [9.59, 3.572, 8.659], [6.321, 9.27, 5.399], [4.648, 0.602, 15.501], [9.541, 9.507, 8.241], [1.518, 0.728, 10.62], [3.066, 2.214, 6.099], [1.894, 6.959, 10.637], [0.346, 6.641, 5.941], [4.405, 4.553, 19.117], [7.69, 10.352, 19.171], [9.549, 0.536, 19.718], [2.576, 0.95, 21.831], [7.674, 2.042, 18.327], [7.826, 10.042, 21.352], [4.234, 0.477, 18.751], [6.074, 7.636, 23.366], [9.261, 8.459, 16.755], [1.768, 3.639, 15.308], [0.428, 9.235, 17.565], [0.91, 10.548, 19.082], [9.575, 6.197, 21.842], [2.572, 4.823, 23.316], [7.829, 3.533, 22.939], [3.851, 2.022, 17.654], [4.327, 8.784, 22.936], [5.696, 9.036, 18.652], [0.827, 7.314, 21.55], [4.324, 2.068, 21.546], [4.326, 7.316, 21.548], [2.573, 10.074, 23.299], [6.56, 6.729, 17.249], [7.826, 6.441, 18.889], [9.059, 6.479, 17.025], [8.302, 8.456, 18.614], [5.978, 0.773, 19.736], [7.061, 4.654, 15.631], [9.574, 7.636, 23.365], [2.576, 6.197, 21.842], [3.916, 7.445, 17.447], [0.929, 5.246, 19.129], [7.404, 8.802, 15.721], [0.968, 1.33, 17.626], [6.075, 6.2, 21.839], [9.083, 4.472, 16.438], [9.579, 2.383, 23.359], [2.771, 9.224, 18.878], [7.826, 8.787, 22.937], [5.995, 3.4, 19.379], [7.831, 4.792, 21.359], [0.83, 2.067, 21.54], [0.821, 10.039, 21.352], [2.506, 3.915, 18.789], [6.078, 10.079, 23.308], [1.188, 7.189, 15.43], [4.331, 10.04, 21.353], [9.58, 4.826, 23.317], [2.054, 8.106, 17.016], [2.576, 2.38, 23.366], [5.817, 6.297, 19.681], [1.195, 6.754, 17.993], [4.321, 4.79, 21.36], [4.325, 3.533, 22.941], [9.617, 6.06, 19.744], [6.076, 4.826, 23.31], [4.25, 7.867, 19.4], [5.521, 8.3, 16.389], [2.046, 2.83, 17.098], [2.94, 6.207, 19.755], [7.824, 7.316, 21.548], [9.578, 0.948, 21.832], [6.076, 2.386, 23.362], [0.826, 8.783, 22.937], [6.076, 0.95, 21.834], [2.578, 7.634, 23.368], [9.575, 10.077, 23.307], [7.827, 2.067, 21.546], [4.829, 4.811, 17.199], [2.565, 1.015, 19.778], [0.828, 3.532, 22.938], [0.826, 4.788, 21.357], [3.124, 1.019, 15.115], [2.309, 9.091, 14.77], [7.146, 3.298, 18.696], [9.454, 9.295, 14.848], [8.271, 1.577, 17.118], [5.219, 6.711, 15.23], [6.214, 9.768, 13.519], [1.157, 4.318, 13.071], [5.758, 1.694, 15.651], [6.845, 2.765, 14.098], [8.144, 9.525, 14.762], [1.892, 7.754, 14.416], [0.002, 0.043, 11.86], [7.85, 4.409, 18.29], [8.391, 10.705, 17.212], [0.871, 4.122, 14.401], [7.486, 10.339, 13.84], [10.08, 4.429, 14.786], [8.591, 2.419, 16.126], [0.2, 4.078, 17.667]]}, "notes_on_the_results": {"known_limit": "Where our DFT code holds a lanthanide's 4f shell in the core, it uses pslibrary's PAW files with an added f projector. That projector was set by agreement with VASP, so a repeat in VASP isn't wholly independent. "}, "run_times": ["melt and quench of 2 cells with the learned potential PET-MAD, 64 runs (164 atoms): 2,184 to 7,458 s each on 4 vCPUs (AMD EPYC, Intel Xeon).", "r²SCAN relaxation in our DFT code, 128 runs (164 atoms): 127 to 865 s each on 16 vCPUs (AMD EPYC, Intel Xeon).", "HSE06 single point in our DFT code, 4 runs (164 atoms): 640 to 742 s each on 16 vCPUs (AMD EPYC, Intel Xeon)."]}